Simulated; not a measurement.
{"formula": "ZnSe", "space_group": "F-43m", "property": "a dopant's or impurity's charge states, levels and formation energy", "of": {"defect": "B on Se's site"}, "series": ["Guests on Se's site in ZnSe (F-43m)", "B on Se's site in different crystals"], "results": {"r²SCAN": {"method": {"name": "r²SCAN supercell at one k-point, searched from several starting structures in PBEsol, corrected for its size, and set against HSE06's band edges, with the energies of the states that are stable or nearly so from a larger supercell of 128 atoms", "program": "VASP 6.6.1 for the supercells and the alignment of the band edges, and our DFT code for the host's permittivities, gap in HSE06 and competing phases, with our own scripts for the search, the relaxations and the size correction", "known_error": "As it's run here, against 16 measured levels of s and p elements on a site (12 in Si or Ge), this method was 0.09 eV off on average, or 7% of the gap (34% at worst), where guessing mid-gap is 31% off. That passed our mark. It gave no value for 2 more. The tests of the method as it's run here weren't blind: the calculation, and our rules for which values count, were refined after results on those cases had been seen, though nothing was fitted to them. Formation energies were checked only for 8 interstitial 3d metals in Si, and were 0.43 eV (16%) from measured ones on average, and mostly too low.", "formation_energies": "They are VASP's, all shifted by under 0.01 eV, which is our DFT code's difference from it on single points at a charge of −1, each with its own elements. That is because VASP's PAW files here are lighter."}, "values": {"host_band_gap_in_HSE06_eV": 2.42, "stable_charges": [3, 0, -1, -2], "further_charges_may_be_stable": true, "transition_levels": [{"charges": "+3/0", "above_valence_band_eV": 0.63, "below_conduction_band_eV": 1.79}, {"charges": "0/-1", "above_valence_band_eV": 1.09, "below_conduction_band_eV": 1.33}, {"charges": "-1/-2", "above_valence_band_eV": 1.82, "below_conduction_band_eV": 0.6}], "formation_energy_with_fermi_level_at_valence_band_top_eV": {"+3": 2.29, "+2": 3.1, "+1": 3.56, "0": 4.19, "-1": 5.27, "-2": 7.1, "-3": 9.92}, "formation_energy_with_fermi_level_in_mid_gap_eV": 4.06, "growth_for_these_energies": {"favours_the_defect": "most", "chemical_potentials_from_elements_at_0_K_eV": {"B": 0.0, "Se": -1.7}, "in_equilibrium_with": ["elemental B", "elemental Zn"]}, "unpaired_electrons": {"+3": 0, "0": 1, "-1": null, "-2": 1}, "capture_of_a_carrier": {"charge_before": 0, "captures": "electron", "zero_phonon_line_eV": 1.33, "relaxation_energy_eV": 1.19, "classical_barrier_to_nonradiative_capture_eV": 0.0, "emission_peak_if_radiative_eV": null, "emission_width_at_300_K_eV": null}}, "bader_charges": {"method": "Bader's partition of r²SCAN's density in our DFT code, on VASP's structures and spins, in units of e. They are usually much smaller than formal charges.", "by_the_cell's_charge": {"+3": {"guest": 0.48, "atom_that_it_replaces": -0.84, "nearest_neighbours": [{"element": "Zn", "count": 1, "mean_charge": 0.68, "in_the_perfect_crystal": 0.84}, {"element": "Se", "count": 2, "mean_charge": -0.79, "in_the_perfect_crystal": -0.84}]}, "0": {"guest": -0.41, "atom_that_it_replaces": -0.84, "nearest_neighbours": [{"element": "Zn", "count": 3, "mean_charge": 0.67, "in_the_perfect_crystal": 0.84}]}, "−1": {"guest": -0.64, "atom_that_it_replaces": -0.84, "nearest_neighbours": [{"element": "Zn", "count": 4, "mean_charge": 0.68, "in_the_perfect_crystal": 0.84}]}, "−2": {"guest": -0.67, "atom_that_it_replaces": -0.84, "nearest_neighbours": [{"element": "Zn", "count": 4, "mean_charge": 0.6, "in_the_perfect_crystal": 0.84}]}}}, "second_code": {"method": "Our DFT code repeated the stable states in r²SCAN as single points on VASP's structures and spins, with its own PAW files and its own energies of the elements. It then searched each for a lower electronic state, with the spin free and the atoms held. The structures, the band edges, any change in a larger supercell and any hydrogen-like estimate are taken from the first calculation, so those aren't checked.", "levels_above_valence_band": {"(+3/0)": {"VASP_eV": 0.63, "dft_eV": 0.65, "difference_as_percent_of_the_gap": 0.7}, "(0/−1)": {"VASP_eV": 1.09, "dft_eV": 1.08, "difference_as_percent_of_the_gap": -0.1}, "(−1/−2)": {"VASP_eV": 1.82, "dft_eV": 1.81, "difference_as_percent_of_the_gap": -0.4}}, "formation_energy_from_the_elements_in_mid_gap": {"VASP_eV": 5.76, "dft_eV": 5.77, "difference_as_percent": 0.0}, "search_by_charge": {"+3": "It found no state more than 0.05 eV lower.", "0": "It found no state more than 0.05 eV lower.", "−1": "It found no state more than 0.05 eV lower.", "−2": "It found no state more than 0.05 eV lower."}}}, "HSE06": {"method": {"name": "HSE06 supercell at one k-point, with the atoms relaxed from where r²SCAN left them after a search in PBEsol, and corrected for its size, with r²SCAN's changes of energy in a larger supercell of 128 atoms", "program": "Our DFT code, after the semilocal runs in VASP 6.6.1, with our own scripts for the search, the relaxations and the size correction", "known_error": "As it's run here, against 18 measured levels of s and p elements on a site (13 in Si or Ge), this method was 0.08 eV off on average, or 9% of the gap (36% at worst), and mostly too high, where guessing mid-gap is 32% off. That passed our mark. The tests of the method as it's run here weren't blind: the calculation, and our rules for which values count, were refined after results on those cases had been seen, though nothing was fitted to them."}, "values": {"host_band_gap_eV": 2.42, "stable_charges": [3, 0, -1, -2], "further_charges_may_be_stable": true, "transition_levels": [{"charges": "+3/0", "above_valence_band_eV": 0.78, "below_conduction_band_eV": 1.64}, {"charges": "0/-1", "above_valence_band_eV": 1.13, "below_conduction_band_eV": 1.29}, {"charges": "-1/-2", "above_valence_band_eV": 1.9, "below_conduction_band_eV": 0.52}], "capture_of_a_carrier": {"charge_before": 0, "captures": "electron", "zero_phonon_line_eV": 1.29, "relaxation_energy_eV": 1.24, "classical_barrier_to_nonradiative_capture_eV": 0.0, "emission_peak_if_radiative_eV": null, "emission_width_at_300_K_eV": null}}, "second_code": {"method": "For a random sample, VASP repeated this study in HSE06 with its own PAW files, from the same structures of r²SCAN's, which it relaxed. It shares the host's gap, the step from the supercell's k-point to the valence-band top, the permittivity and r²SCAN's changes in a larger supercell. It tried only the spins that r²SCAN had, and made no search for a lower state.", "levels_above_valence_band": {"(+3/0)": {"dft_eV": 0.78, "VASP_eV": 0.78, "difference_as_percent_of_the_gap": 0.1}, "(0/−1)": {"dft_eV": 1.13, "VASP_eV": 1.14, "difference_as_percent_of_the_gap": 0.4}, "(−1/−2)": {"dft_eV": 1.91, "VASP_eV": 1.93, "difference_as_percent_of_the_gap": 0.9}}, "formation_energy_from_the_elements_in_mid_gap": {"dft_eV": 6.08, "VASP_eV": 6.09, "difference_as_percent": 0.1}}}, "DD-RSH-CAM": {"method": {"name": "DD-RSH-CAM supercell at one k-point, with the atoms relaxed from where r²SCAN left them after a search in PBEsol, and corrected for its size, with r²SCAN's changes of energy in a larger supercell of 128 atoms", "program": "Our DFT code, after the semilocal runs in VASP 6.6.1, with our own scripts for the search, the relaxations and the size correction", "known_error": "As it's run here, against 16 measured levels of s and p elements on a site (13 in Si or Ge), this method was 0.10 eV off on average, or 10% of the gap (42% at worst), and mostly too high, where guessing mid-gap is 31% off. That passed our mark. It gave no value for 2 more. The tests of the method as it's run here weren't blind: the calculation, and our rules for which values count, were refined after results on those cases had been seen, though nothing was fitted to them."}, "values": {"host_band_gap_eV": 3.08, "stable_charges": [3, 0, -1, -2], "further_charges_may_be_stable": true, "transition_levels": [{"charges": "+3/0", "above_valence_band_eV": 1.08, "below_conduction_band_eV": 2.0}, {"charges": "0/-1", "above_valence_band_eV": 1.39, "below_conduction_band_eV": 1.69}, {"charges": "-1/-2", "above_valence_band_eV": 2.37, "below_conduction_band_eV": 0.71}], "capture_of_a_carrier": {"charge_before": 0, "captures": "electron", "zero_phonon_line_eV": 1.69, "relaxation_energy_eV": 1.31, "classical_barrier_to_nonradiative_capture_eV": 0.03, "emission_peak_if_radiative_eV": null, "emission_width_at_300_K_eV": null}}, "second_code": {"method": "For a random sample, VASP repeated this study in DD-RSH-CAM with its own PAW files, from the same structures of r²SCAN's, which it relaxed. It shares the host's gap, the step from the supercell's k-point to the valence-band top, the permittivity and r²SCAN's changes in a larger supercell. It tried only the spins that r²SCAN had, and made no search for a lower state."}}}, "formation_energy_from_the_elements_in_mid_gap": {"about": "The guest comes from its element at 0 K, and any atom that it replaces returns to its own, so no compound limits their chemical potentials. The Fermi level is in the middle of HSE06's gap, and each method has its own lowest charge there. The elements have r²SCAN's structures and magnetic orders in each method, but for weak moments and moves worth under 0.05 eV, and any change that r²SCAN found in a larger supercell is added in each. Unless it's noted otherwise, the r²SCAN and rev-vdW-DF2 values are VASP's, shifted by our DFT code's difference from it on single points in r²SCAN. The HSE06 value comes from the same code and supercells as its levels, with no dispersion forces. The rev-vdW-DF2 value comes from single points in VASP on r²SCAN's structures and spins, at each charge within 0.5 eV of the lowest in r²SCAN. HSE06's and rev-vdW-DF2's formation energies haven't been checked against measurements.", "r²SCAN": {"program": "VASP, shifted towards our DFT code", "charge": -1, "energy_eV": 5.77}, "HSE06": {"program": "our DFT code", "charge": -1, "energy_eV": 6.08, "by_charge_with_fermi_level_at_valence_band_top_eV": {"+3": 3.84, "0": 6.17, "−1": 7.29, "−2": 9.2}}, "rev-vdW-DF2": {"program": "VASP, shifted towards our DFT code", "charge": -1, "energy_eV": 5.27}, "agreement": {"on_the_sign": "they agree", "spread_eV": 0.81, "spread_as_percent_of_the_mean_size": 14}}, "explaining_quantities": {"about": "These are for the first supercell, and the charges that came out stable, except those whose energy is only an estimate. Each functional relaxes from the last one's structure, and stops once it's predicted to gain under 8 meV more (16 in r²SCAN, after its first step), so distances may be a few hundredths of an Å off its own minimum, or still the last one's. One k-point can split bonds that should be equal, by as much as 6% for a soft centre in a narrow gap, and so a splitting of that size doesn't show a real distortion. A guest's move off its site may be false too. Orbitals are Kohn–Sham ones at the supercell's one k-point, which misses the band edges, and count from that functional's own valence-band top with no correction for the cell's charge, so they aren't transition levels. The nearest atoms needn't all be bonded.", "host_band_edges_on_r²SCAN's_structure_with_the_mean_potentials_aligned": {"r²SCAN": {"valence_band_top_eV": 0.0, "conduction_band_bottom_eV": 1.87}, "HSE06": {"valence_band_top_eV": -0.34, "conduction_band_bottom_eV": 2.08}}, "host_static_permittivity_in_r²SCAN_principal_values": [9.5, 9.5, 9.5], "r²SCAN": {"moments_and_shares": "within VASP's atomic spheres", "nearest_atoms_of_the_replaced_atom_Å": {"Zn": [2.45, 2.45, 2.46, 2.46]}, "by_charge": {"+3": {"nearest_atoms_Å": {"Se": [1.99, 2.01], "Zn": [2.0, 2.87]}, "guest_off_its_site_Å": 2.39, "largest_move_of_a_host_atom_Å": 0.9, "the_cell's_moment_μB": 0, "highest_filled_orbital": {"eV": -0.17, "percent_on_the_guest": 10}, "lowest_empty_orbital": {"eV": 2.0, "percent_on_the_guest": 42}}, "0": {"no_atom_moved_in_this_functional": true, "nearest_atoms_Å": {"Zn": [2.04, 2.06, 2.17, 3.43]}, "guest_off_its_site_Å": 0.5, "largest_move_of_a_host_atom_Å": 0.48, "the_cell's_moment_μB": 1, "moment_on_the_guest_μB": 0.25, "highest_filled_orbital": {"percent_on_the_guest": 22}, "lowest_empty_orbital": {"eV": 1.16, "percent_on_the_guest": 27}}, "-1": {"is_settled": false, "no_atom_moved_in_this_functional": true, "nearest_atoms_Å": {"Zn": [2.05, 2.07, 2.16, 2.16]}, "guest_off_its_site_Å": 0.08, "largest_move_of_a_host_atom_Å": 0.42, "the_cell's_moment_μB": 2, "moment_on_the_guest_μB": 0.47, "highest_filled_orbital": {"eV": 0.3, "percent_on_the_guest": 18}, "lowest_empty_orbital": {"eV": 1.31, "percent_on_the_guest": 24}}, "-2": {"no_atom_moved_in_this_functional": true, "nearest_atoms_Å": {"Zn": [2.01, 2.02, 2.06, 2.07]}, "guest_off_its_site_Å": 0.07, "largest_move_of_a_host_atom_Å": 0.52, "the_cell's_moment_μB": 1, "moment_on_the_guest_μB": 0.24, "highest_filled_orbital": {"eV": 0.84, "percent_on_the_guest": 26}, "lowest_empty_orbital": {"eV": 1.96, "percent_on_the_guest": 23}}}}, "HSE06": {"moments_and_shares": "Hirshfeld's and Voronoi's, in our DFT code", "nearest_atoms_of_the_replaced_atom_Å": {"Zn": [2.45, 2.45, 2.46, 2.46]}, "by_charge": {"+3": {"nearest_atoms_Å": {"Se": [1.98, 2.0], "Zn": [2.01, 2.88]}, "guest_off_its_site_Å": 2.39, "largest_move_of_a_host_atom_Å": 0.9, "the_cell's_moment_μB": 0, "highest_filled_orbital": {"eV": -0.17}, "lowest_empty_orbital": {"eV": 2.61, "percent_on_the_guest": 41}}, "0": {"nearest_atoms_Å": {"Zn": [2.05, 2.08, 2.19, 3.45]}, "guest_off_its_site_Å": 0.5, "largest_move_of_a_host_atom_Å": 0.5, "the_cell's_moment_μB": 1, "moment_on_the_guest_μB": 0.4, "highest_filled_orbital": {"percent_on_the_guest": 30}, "lowest_empty_orbital": {"eV": 1.78, "percent_on_the_guest": 37}}, "-1": {"nearest_atoms_Å": {"Zn": [2.06, 2.08, 2.18, 2.18]}, "guest_off_its_site_Å": 0.09, "largest_move_of_a_host_atom_Å": 0.41, "the_cell's_moment_μB": 2, "moment_on_the_guest_μB": 0.74, "highest_filled_orbital": {"eV": 0.36, "percent_on_the_guest": 31}, "lowest_empty_orbital": {"eV": 1.97, "percent_on_the_guest": 33}}, "-2": {"nearest_atoms_Å": {"Zn": [2.02, 2.03, 2.07, 2.07]}, "guest_off_its_site_Å": 0.07, "largest_move_of_a_host_atom_Å": 0.53, "the_cell's_moment_μB": 1, "moment_on_the_guest_μB": 0.37, "highest_filled_orbital": {"eV": 0.93, "percent_on_the_guest": 35}, "lowest_empty_orbital": {"eV": 2.55, "percent_on_the_guest": 33}}}}, "DD-RSH-CAM": {"moments_and_shares": "Hirshfeld's and Voronoi's, in our DFT code", "nearest_atoms_of_the_replaced_atom_Å": {"Zn": [2.45, 2.45, 2.46, 2.46]}, "by_charge": {"+3": {"nearest_atoms_Å": {"Se": [1.98, 2.0], "Zn": [2.02, 2.89]}, "guest_off_its_site_Å": 2.38, "largest_move_of_a_host_atom_Å": 0.88, "the_cell's_moment_μB": 0, "highest_filled_orbital": {"eV": -0.13, "percent_on_the_guest": 20}, "lowest_empty_orbital": {"eV": 3.04, "percent_on_the_guest": 41}}, "0": {"nearest_atoms_Å": {"Zn": [2.09, 2.13, 2.23, 3.38]}, "guest_off_its_site_Å": 0.46, "largest_move_of_a_host_atom_Å": 0.46, "the_cell's_moment_μB": 1, "moment_on_the_guest_μB": 0.43, "highest_filled_orbital": {"eV": 0.37, "percent_on_the_guest": 37}, "lowest_empty_orbital": {"eV": 2.46, "percent_on_the_guest": 39}}, "-1": {"nearest_atoms_Å": {"Zn": [2.1, 2.12, 2.21, 2.21]}, "guest_off_its_site_Å": 0.1, "the_cell's_moment_μB": 2, "moment_on_the_guest_μB": 0.79, "highest_filled_orbital": {"eV": 0.67, "percent_on_the_guest": 35}, "lowest_empty_orbital": {"eV": 2.68, "percent_on_the_guest": 35}}, "-2": {"nearest_atoms_Å": {"Zn": [2.03, 2.03, 2.07, 2.08]}, "guest_off_its_site_Å": 0.08, "largest_move_of_a_host_atom_Å": 0.53, "the_cell's_moment_μB": 1, "moment_on_the_guest_μB": 0.39, "highest_filled_orbital": {"eV": 1.1, "percent_on_the_guest": 39}, "lowest_empty_orbital": {"eV": 3.21, "percent_on_the_guest": 34}}}}}, "structure": {"host": {"relaxed_in": "r²SCAN", "relaxed_by": "our DFT code", "cell": {"a": 5.667}, "sites": [["Zn", "4a", 0, 0, 0], ["Se", "4c", 0.25, 0.25, 0.25]], "starting_structure": "a measured one from the Crystallography Open Database"}, "defect_in_r²SCAN": {"supercell_vectors_Å": [[-8.5, 0.0, 8.5], [0.0, 8.5, 8.5], [-8.5, 8.5, 0.0]], "the_16_nearest_atoms_from_the_guest_by_charge_Å": {"+3": [["Se", -0.41, -0.93, -1.71], ["Zn", 0.63, -0.13, 1.89], ["Se", -1.08, 1.69, 0.12], ["Zn", -2.68, 0.14, -1.01], ["Zn", 0.34, -3.14, -1.12], ["Zn", 0.6, 3.16, -1.09], ["Se", 2.03, 1.67, -2.39], ["Se", -0.92, -1.31, 3.32], ["Zn", 0.67, 0.26, -3.8], ["Zn", 3.68, 0.43, -1.21], ["Se", 1.88, 1.44, 3.21], ["Se", -3.77, -1.33, 0.5], ["Zn", -2.34, -2.7, 1.92], ["Zn", -2.27, 2.9, 1.98], ["Se", -0.89, -4.19, 0.58], ["Se", 1.94, 4.36, 0.49]], "0": [["Zn", 1.07, -0.83, 1.52], ["Zn", -1.52, -0.79, -1.15], ["Zn", 0.98, 1.6, -1.1], ["Zn", -1.97, 2.05, 1.93], ["Se", 2.55, -2.46, 0.24], ["Se", -0.27, -2.45, -2.59], ["Se", 2.53, 0.32, -2.58], ["Se", -3.05, -2.41, 0.18], ["Se", -0.23, -2.43, 3.03], ["Se", 2.51, 3.13, 0.2], ["Se", 2.58, 0.33, 3.07], ["Se", -3.11, 0.34, -2.63], ["Se", -0.26, 3.15, -2.59], ["Zn", 1.16, -3.87, -1.19], ["Zn", 3.99, -1.09, -1.18], ["Zn", 1.15, -1.08, -4.04]], "-1, not settled": [["Zn", 1.25, -1.0, 1.29], ["Zn", -1.27, -0.96, -1.31], ["Zn", 1.2, 1.26, -1.28], ["Zn", -1.25, 1.26, 1.23], ["Se", 2.79, -2.7, 0.04], ["Se", -2.81, -2.69, -0.07], ["Se", 0.03, -2.71, 2.8], ["Se", -0.06, -2.7, -2.82], ["Se", 2.77, 2.85, -0.05], ["Se", -2.83, 0.06, 2.8], ["Se", 2.8, 0.06, -2.83], ["Se", -0.04, 2.86, 2.79], ["Se", -2.8, 2.85, 0.02], ["Se", 0.01, 2.86, -2.82], ["Se", 2.84, 0.08, 2.84], ["Se", -2.87, 0.09, -2.87]], "-2": [["Zn", 1.06, -1.16, 1.26], ["Zn", -1.07, -1.18, -1.24], ["Zn", 0.98, 1.41, -1.14], ["Zn", -0.97, 1.39, 1.18], ["Se", 2.76, 0.13, -2.76], ["Se", -2.75, 0.12, 2.78], ["Se", 2.8, -2.74, 0.05], ["Se", -2.79, -2.75, -0.03], ["Se", -2.77, -0.01, -2.79], ["Se", 2.78, 0.0, 2.81], ["Se", -2.76, 2.87, 0.06], ["Se", 0.02, -2.8, -2.84], ["Se", -0.01, -2.78, 2.86], ["Se", 2.78, 2.87, -0.03], ["Se", -0.02, 2.92, -2.84], ["Se", 0.04, 2.91, 2.86]]}}}, "notes": {"on all the methods": ["Charges from +3 to −3 were calculated, in a supercell of 54 atoms whose images lie 12.0 Å apart. There, at one mean-value k-point, away from Γ, VASP relaxed 117 defect structures with PBEsol, and then, with r²SCAN, the best at each charge that the defect held. A relaxation stops, often at its first step in the second functional, once it is predicted to gain under 4 meV more in the first or 8 meV in the second (16 after its first step), and that gain is counted. One that runs out of steps may have up to 50 meV left. The size correction (after Kumagai and Oba) uses a static permittivity of 9.5. Of the structures in PBEsol, 76 began from random distortions, at charges of +3, +2, +1, 0, −1, −2 and −3, and four of these came to no usable end. Where PBEsol left other forms near the best there, the lowest few were relaxed in r²SCAN too. Last, 13 in PBEsol began from the best structure of a nearby charge. That stage, with its finds carried to nearby charges, lowered the first supercell's own state by 0.30 eV at +3. Since the first supercell's size can decide between close structures, one more of them, at a charge of +1, was relaxed in r²SCAN in a larger one too. No clearly lower state came of that.", "No charge more positive than +3 was calculated, though it may reach one, so a level may be missing, and the formation energy too high.", "At a charge of +3 it has moved so far that it is really an interstitial beside a vacancy.", "Only the nearest neighbours are listed, so longer bonds may be left out.", "Every value leaves out spin–orbit coupling, which in r²SCAN narrows the host's gap by 0.12 eV (7%).", "The host was relaxed with its symmetry kept. On a coarser k-mesh that both codes took, VASP's gap with the supercell's PAW files differs from our DFT code's in HSE06 by −0.020 eV (−0.8%), and in DD-RSH-CAM by −0.033 eV (−1.1%).", "DD-RSH-CAM's share of exact exchange comes from the electronic permittivity in r²SCAN, and wasn't made self-consistent. Fitted to the screening in the random-phase approximation on r²SCAN's bands, its inverse range is 1.23 Å⁻¹.", "The search can still miss a lower structure. In 91 settled defects of a random sample, twelve further random starting structures at each charge that they held lowered the least energy at some Fermi level by over 0.1 eV in 11, in r²SCAN's first supercell. The median of those falls was 0.4 eV (17% of the gap), and the largest 1.9 eV. Counting unstable charges too, 27 of 424 states fell by over 0.1 eV. This record's values include no such further random structures.", "At a charge of +3, the stage with random starts replaced the search's earlier state, for a gain of under 0.5 eV. That earlier state didn't go on to any larger supercell or hybrid, where it could be the lower. ", "To scale any error here, 0.1 eV is 4.1% of this crystal's gap in HSE06. The tests and other runs of ours that the methods' notes cite mostly used earlier builds of the programs."], "on r²SCAN": ["Aligned by the mean electrostatic potential, HSE06's valence-band top lies 0.34 eV below r²SCAN's, and its conduction-band bottom 0.21 eV above r²SCAN's, whose gap is 1.87 eV with the supercell's settings. Unless it is said below, a deep level stays put while those edges move, so its depth changes by that edge's shift.", "With r²SCAN, VASP also relaxed the states that are stable or nearly so in a larger supercell, of 128 atoms whose images lie 16.0 Å apart, and corrected them likewise. That changed their energies by −0.08 eV at +3, +0.01 eV at +2, +0.17 eV at +1, +0.16 eV at 0, +0.02 eV at −1 and +0.07 eV at −2. The results include those changes, while the structures and the relaxation that follows a capture are the first cell's. Any other charge takes the change of the nearest one that was repeated. Counting from the valence-band top, the first cell alone gave (+3/+1) at 0.51 eV; (+1/0) at 0.64 eV; (0/−1) at 1.22 eV; (−1/−2) at 1.78 eV. A still larger cell might move (0/−1) by up to as much again, either way.", "The level (+3/0) takes more than one electron at once (negative U), and there the charge +2 lies 0.17 eV higher and +1 lies 0.01 eV higher.", "At a charge of −2, with one unpaired electron and 38% of the atoms' spin on one B, it has 4 Zn at 2.01 to 2.07 Å, where Se had 4 Zn at 2.45 Å. At a charge of −1, with two unpaired electrons and 37% of the atoms' spin on one B, it has 4 Zn at 2.05 to 2.16 Å, where Se had 4 Zn at 2.45 Å. At a charge of 0, with one unpaired electron and 58% of the atoms' spin on one B and one Zn, it has 3 Zn at 2.04 to 2.17 Å, where Se had 4 Zn at 2.45 Å (of which 1 Zn is now 3.43 Å away), and lies 0.5 Å off the site. At a charge of +3, it has 2 Se at 2.00 Å and 1 Zn at 2.00 Å, where Se had 4 Zn at 2.45 Å (of which 3 Zn are now 3.35 to 5.25 Å away), and lies 2.4 Å off the site, and one Se atom has moved 0.9 Å towards the defect's site.", "At a charge of +1 it or the atoms near it can rearrange, but the best such structure that was found misses being stable by 0.01 eV where it comes nearest: it has 2 Zn at 2.02 Å, where Se had 4 Zn at 2.45 Å (of which 2 Zn are now 3.35 to 3.48 Å away), and lies 0.7 Å off the site.", "At a charge of 0 the defect can capture an electron from the conduction-band bottom, which frees 1.33 eV. The atoms then move, by 7.4 amu^½ Å in mass-weighted distance, and give 1.19 eV to phonons, so the emission peaks at 0.15 eV. Of that relaxation, 0.10 eV is the correction for the cell's size, mostly for the ions' polarisation beyond it. The motion and its forces are only those within the cell. By the forces that set off that motion, the phonons' mean energy is 16 meV, and so the Huang–Rhys factor is 76. That makes the band 0.32 eV wide at half its height in the cold, and 0.59 eV at 300 K. The two states' parabolas cross 0.00 eV up, which is the classical barrier to capture without light. Any error in HSE06's gap passes into these energies. Stiff modes rule the phonons' mean energy, so the Huang–Rhys factor is a lower bound. By these energies so much of what the capture frees goes to phonons that it would hardly give light, so its peak and width are only for information. In our tests of an earlier version of this method in GaN, emission peaks were 0.15 to 0.9 eV too low, or 4 to 26% of its gap.", "The spin isn't settled, since in the first supercell, with no unpaired electrons the charge of −1 lies only about 0.06 eV higher than with two.", "The size correction reaches 2.0 eV in the first supercell, so the energy at a charge of −3 is less sure. HSE06 often makes so wide a gap too narrow, by a few tenths of an eV or, in the widest, by over 2 eV, so levels may lie further from one edge or both than is given, and one just inside the true gap may be missed. The edges' error also passes into the formation energies of charged states, and of those with a shallow or localised carrier.", "The chemical potentials rest on energies at 0 K in r²SCAN, by our DFT code, of the elements, the host and any competing phases, each relaxed within its symmetry and searched for lower magnetic states in small cells. Those phases were picked from lists of known and predicted crystals by earlier calculations and learned potentials' estimates, so one may have been missed. Unmeasured cells that seem to be only the host with a little of the guest weren't counted."], "on HSE06": ["Our DFT code then relaxed the perfect cell and ten of the defect's structures in HSE06, on the same lattice. The perfect cell's atoms hardly moved. The valence-band top is the perfect cell's highest level, moved by HSE06's step from its k-point to the true top, and the gap of 2.4 eV is HSE06's by our DFT code.", "At each structure's end our DFT code searched for a lower electronic state, with the net spin free. The atoms were held in that search, so it can miss a state that is lower only once they have moved. For the states that count it found none more than 0.03 eV lower.", "With r²SCAN, VASP also relaxed the states that are stable or nearly so in a larger supercell, of 128 atoms whose images lie 16.0 Å apart, and corrected them likewise. That changed their energies by −0.08 eV at +3, +0.01 eV at +2, +0.17 eV at +1, +0.16 eV at 0, +0.02 eV at −1 and +0.07 eV at −2. HSE06 wasn't run in that cell, and its energies at those charges are given the same changes. A still larger cell might move a level by up to as much again, either way. Any other charge takes the change of the nearest one that was repeated.", "As the Fermi level rises through the gap, the defect's charge goes from +3 to 0, then −1, then −2. (+3/0) lies 0.78 eV above the valence-band top and 1.64 eV below the conduction-band bottom. It takes more than one electron at once (negative U), and there the charge +2 lies 0.11 eV higher and +1 lies 0.07 eV higher. (0/−1) lies 1.13 eV above the valence-band top and 1.29 eV below the conduction-band bottom. (−1/−2) lies 1.90 eV above the valence-band top and 0.52 eV below the conduction-band bottom.", "Counting from the valence-band top, the study from r²SCAN's energies, in the same gap, has (+3/0) at 0.63 eV; (0/−1) at 1.09 eV; (−1/−2) at 1.82 eV.", "At a charge of −2, with one unpaired electron and 36% of the atoms' spin on one B, it has 4 Zn at 2.02 to 2.07 Å, where Se had 4 Zn at 2.45 Å. At a charge of −1, with two unpaired electrons and 37% of the atoms' spin on one B, it has 4 Zn at 2.06 to 2.18 Å, where Se had 4 Zn at 2.45 Å. At a charge of 0, with one unpaired electron and 59% of the atoms' spin on one B and one Zn, it has 3 Zn at 2.05 to 2.19 Å, where Se had 4 Zn at 2.45 Å (of which 1 Zn is now 3.45 Å away), and lies 0.5 Å off the site. At a charge of +3, it has 2 Se at 1.99 Å and 1 Zn at 2.01 Å, where Se had 4 Zn at 2.45 Å (of which 3 Zn are now 3.35 to 5.24 Å away), and lies 2.4 Å off the site, and one Se atom has moved 0.9 Å towards the defect's site.", "At a charge of +1 it can rearrange, but the best such structure that was found misses being stable by 0.07 eV where it comes nearest: it has 2 Zn at 2.04 Å, where Se had 4 Zn at 2.45 Å (of which 2 Zn are now 3.42 to 3.49 Å away), and lies 0.7 Å off the site.", "The defect's own relaxation in HSE06 gained 0.01 eV at +3, 0.01 eV at +2, 0.02 eV at +1, 0.02 eV at 0, 0.02 eV at −1, 0.01 eV at −2 and 0.00 eV at −3.", "At a charge of 0 the defect can capture an electron from the conduction-band bottom, which frees 1.29 eV. The atoms then move, by 7.4 amu^½ Å in mass-weighted distance, and give 1.24 eV to phonons, so the emission peaks at 0.05 eV. Of that relaxation, 0.11 eV is the correction for the cell's size, mostly for the ions' polarisation beyond it. The motion and its forces are only those within the cell. By the forces that set off that motion, the phonons' mean energy is 16 meV, and so the Huang–Rhys factor is 79. That makes the band 0.33 eV wide at half its height in the cold, and 0.60 eV at 300 K. The two states' parabolas cross 0.00 eV up, which is the classical barrier to capture without light. Any error in HSE06's gap passes into these energies. Stiff modes rule the phonons' mean energy, so the Huang–Rhys factor is a lower bound. By these energies so much of what the capture frees goes to phonons that it would hardly give light, so its peak and width are only for information. This hybrid's light, as it's calculated here, wasn't checked against measurement.", "HSE06 often makes so wide a gap too narrow, by a few tenths of an eV or, in the widest, by over 2 eV, so levels may lie further from one edge or both than is given, and one just inside the true gap may be missed."], "on DD-RSH-CAM": ["Our DFT code then relaxed the perfect cell and ten of the defect's structures in DD-RSH-CAM, on the same lattice. The perfect cell's atoms hardly moved. The valence-band top is the perfect cell's highest level, moved by DD-RSH-CAM's step from its k-point to the true top, and the gap of 3.1 eV is DD-RSH-CAM's by our DFT code. DD-RSH-CAM's share of exact exchange falls from 100% at short range to 16% at long range, which is the inverse of the crystal's electronic permittivity, and is half way between at 0.4 Å.", "At each structure's end our DFT code searched for a lower electronic state, with the net spin free. The atoms were held in that search, so it can miss a state that is lower only once they have moved. For the states that count it found none more than 0.03 eV lower.", "With r²SCAN, VASP also relaxed the states that are stable or nearly so in a larger supercell, of 128 atoms whose images lie 16.0 Å apart, and corrected them likewise. That changed their energies by −0.08 eV at +3, +0.01 eV at +2, +0.17 eV at +1, +0.16 eV at 0, +0.02 eV at −1 and +0.07 eV at −2. DD-RSH-CAM wasn't run in that cell, and its energies at those charges are given the same changes. A still larger cell might move a level by up to as much again, either way. Any other charge takes the change of the nearest one that was repeated.", "As the Fermi level rises through the gap, the defect's charge goes from +3 to 0, then −1, then −2. (+3/0) lies 1.08 eV above the valence-band top and 2.00 eV below the conduction-band bottom. It takes more than one electron at once (negative U), and there the charge +2 lies 0.03 eV higher and +1 lies 0.10 eV higher. (0/−1) lies 1.39 eV above the valence-band top and 1.69 eV below the conduction-band bottom. (−1/−2) lies 2.37 eV above the valence-band top and 0.71 eV below the conduction-band bottom.", "Counting from the valence-band top, the study from r²SCAN's energies, in HSE06's gap of 2.4 eV, has (+3/0) at 0.63 eV; (0/−1) at 1.09 eV; (−1/−2) at 1.82 eV. That puts (+3/0) 1.79 eV, (0/−1) 1.33 eV and (−1/−2) 0.60 eV below HSE06's conduction-band bottom.", "At a charge of −2, with one unpaired electron and 39% of the atoms' spin on one B, it has 4 Zn at 2.03 to 2.08 Å, where Se had 4 Zn at 2.45 Å. At a charge of −1, with two unpaired electrons and 39% of the atoms' spin on one B, it has 4 Zn at 2.10 to 2.21 Å, where Se had 4 Zn at 2.45 Å. At a charge of 0, with one unpaired electron and 62% of the atoms' spin on one B and one Zn, it has 3 Zn at 2.09 to 2.23 Å, where Se had 4 Zn at 2.45 Å (of which 1 Zn is now 3.38 Å away), and lies 0.5 Å off the site. At a charge of +3, it has 2 Se at 1.99 Å and 1 Zn at 2.02 Å, where Se had 4 Zn at 2.45 Å (of which 3 Zn are now 3.32 to 5.21 Å away), and lies 2.4 Å off the site, and one Se atom has moved 0.9 Å towards the defect's site.", "At a charge of +1 it can rearrange, but the best such structure that was found misses being stable by 0.10 eV where it comes nearest: it has 2 Zn at 2.10 Å, where Se had 4 Zn at 2.45 Å (of which 2 Zn are now 3.40 to 3.43 Å away), and lies 0.7 Å off the site.", "The defect's own relaxation in DD-RSH-CAM gained 0.04 eV at +3, 0.04 eV at +2, 0.06 eV at +1, 0.05 eV at 0, 0.05 eV at −1, 0.02 eV at −2 and 0.01 eV at −3.", "At a charge of 0 the defect can capture an electron from the conduction-band bottom, which frees 1.69 eV. The atoms then move, by 6.9 amu^½ Å in mass-weighted distance, and give 1.31 eV to phonons, so the emission peaks at 0.38 eV. Of that relaxation, 0.11 eV is the correction for the cell's size, mostly for the ions' polarisation beyond it. The motion and its forces are only those within the cell. By the forces that set off that motion, the phonons' mean energy is 16 meV, and so the Huang–Rhys factor is 80. That makes the band 0.34 eV wide at half its height in the cold, and 0.62 eV at 300 K. The two states' parabolas cross 0.03 eV up, which is the classical barrier to capture without light. Any error in DD-RSH-CAM's gap passes into these energies. Stiff modes rule the phonons' mean energy, so the Huang–Rhys factor is a lower bound. By these energies so much of what the capture frees goes to phonons that it would hardly give light, so its peak and width are only for information. This hybrid's light, as it's calculated here, wasn't checked against measurement."]}, "run_times": ["HSE06 single point, with a search for lower states, in our DFT code, 2 runs (54 atoms): 160 to 222 s each on 8 vCPUs (AMD EPYC).", "HSE06 relaxation, with a search for lower states, in our DFT code, 11 runs (54 atoms): 73 to 688 s each on 8 vCPUs (AMD EPYC, Intel Xeon).", "HSE06 band edges of the host in our DFT code (2 atoms): 4 s on 16 vCPUs (AMD EPYC).", "DD-RSH-CAM single point, with a search for lower states, in our DFT code, 2 runs (54 atoms): 215 to 262 s each on 8 vCPUs (AMD EPYC).", "DD-RSH-CAM relaxation, with a search for lower states, in our DFT code, 11 runs (54 atoms): 180 to 1,124 s each on 8 vCPUs (AMD EPYC, Intel Xeon).", "DD-RSH-CAM band edges of the host in our DFT code (2 atoms): 8 s on 16 vCPUs (AMD EPYC).", "HSE06 single point of a reference in our DFT code, 2 runs (3 to 12 atoms): 17 to 18 s each on 8 vCPUs (AMD EPYC).", "r²SCAN single point, with a search for lower states, in our DFT code, 5 runs (54 atoms): 38 to 131 s each on 8 vCPUs (AMD EPYC).", "r²SCAN single point of a reference in our DFT code, 2 runs (3 to 12 atoms): 3 to 4 s each on 8 vCPUs (AMD EPYC)."]}